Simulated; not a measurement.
{"formula": "TeO2", "space_group": "P4_12_12", "property": "the electronic and static permittivities, Born charges and optical vibrations at Γ", "method": {"name": "the dielectric response, starting from the crystal as relaxed in r²SCANh", "program": "our DFT code", "run_in": "r²SCANh", "by_quantity": ["birefringence: r²SCANh, of the electrons alone, at long wavelengths; in size", "refractive index: r²SCANh, of the electrons alone, at long wavelengths"], "in_general": "Perturbation theory gives the electronic permittivity and, except in most magnets, the Born charges. Where it can't take the ground state's functional, another stands in. Harmonic vibrations give the ions' part. Against measurements, r²SCAN's electronic permittivity was typically 5% off (HSE06's 2%), at worst 31% high or 66% low, and the top frequency 3%. Across 120 crystals, r²SCAN's static permittivity was typically 4% off below 20, and 21% above. Our DFT code gives the electrons' response and force constants. A repeat uses VASP. Our own scripts take slopes where runs give only forces or Berry phases, impose symmetry and sum rules, find the modes, and apply Gonze and Lee's formulas.", "caveats": ["Our DFT code calculated the response to a field and the vibrations at Γ by perturbation theory in r²SCANh, for the relaxed crystal. The force constants come from a coarser k-mesh than usual, and are corrected by the change that r²SCAN shows between the two. The field's k-mesh was a little too coarse. So the response is corrected by two thirds of the change that r²SCAN shows from that mesh to a converged one, since HSE06's electronic permittivity changed by about that share in our tests."]}, "values": {"electronic_permittivity": 4.71, "static_permittivity": 19.9, "refractive_index": 2.17, "birefringence": 0.13, "lowest_optical_vibration_at_Γ_in_cm⁻¹": 57, "highest_vibration_at_Γ_without_the_longitudinal_shift_in_cm⁻¹": 806, "highest_vibration_at_Γ_with_the_longitudinal_shift_in_cm⁻¹": 827}, "structure": {"cell": {"a": 4.825, "c": 7.711}, "sites": [["Te", "4a", 0.0308, 0.0308, 0], ["O", "8b", 0.1397, 0.263, 0.1825]], "relaxed_in": "r²SCANh", "starting_structure": "a measured one from the Crystallography Open Database"}, "notes_on_the_results": {"notes": ["Our DFT code calculated the response to a field and the vibrations at Γ by perturbation theory in r²SCANh, for the relaxed crystal. The force constants come from a coarser k-mesh than usual, and are corrected by the change that r²SCAN shows between the two. The field's k-mesh was a little too coarse. So the response is corrected by two thirds of the change that r²SCAN shows from that mesh to a converged one, since HSE06's electronic permittivity changed by about that share in our tests. Uncorrected, its mean is 4.68.", "Electronic permittivity ε∞, with the ions held: 4.52 in the plane of a and b and 5.09 along c, with a mean of 4.71. Well below the gap and above the vibrations, the mean gives a refractive index of 2.170, and the birefringence is 0.130, with the higher index for a field along c.", "Born charges in e, as means over directions: Te +4.81 (principal values +3.04, +4.69 and +6.70), O −2.40 (principal values −4.42, −1.66 and −1.13).", "Static permittivity, with the ions free and the cell held: 18.4 in the plane of a and b and 22.8 along c, with a mean of 19.9. Of the 15.2 that the ions add to the mean, 3.90 comes from the vibration at 177 cm⁻¹ (kinetic energy 62% Te and 38% O), 3.44 from that at 80 cm⁻¹ (78% Te and 22% O) and 2.16 from that at 302 cm⁻¹ (88% O and 12% Te). The polar vibrations' mean frequency, weighted by what each adds and taken over inverse squares, is 139 cm⁻¹.", "Optical vibrations at Γ, without the longitudinal shift, run from 57 to 806 cm⁻¹, and number 33. The lowest one's kinetic energy is 53% Te and 47% O, and the highest one's 95% O. With the field that a long polar wave brings, the highest frequency in any direction is 827 cm⁻¹."]}, "run_times": {"this_calculation": ["Our DFT code, r²SCANh DFPT Γ-point phonons with their ground state (12 atoms, 32 k-points): 6.0 min on 16 vCPUs (AMD EPYC).", "Our DFT code, r²SCAN DFPT Γ-point phonons with their ground state (12 atoms, 32 k-points): 1.9 min on 4 vCPUs (AMD EPYC).", "Our DFT code, r²SCAN DFPT Γ-point phonons with their ground state (12 atoms, 75 k-points): 60 s on 16 vCPUs (AMD EPYC).", "Our DFT code, r²SCANh single point (12 atoms, 18 k-points): 16 s on 16 vCPUs (Intel Xeon).", "Our DFT code, r²SCANh DFPT permittivity and Born charges with their ground state (12 atoms, 18 k-points): 76 s on 16 vCPUs (AMD EPYC).", "Our DFT code, r²SCAN DFPT permittivity and Born charges with their ground state (12 atoms, 18 k-points): 26 s on 4 vCPUs (AMD EPYC).", "Our DFT code, r²SCAN DFPT permittivity and Born charges with their ground state (12 atoms, 75 k-points, 144-point k-mesh for the field's response in a reduced basis): 56 s on 16 vCPUs (AMD EPYC).", "Together these used 2.7 vCPU-hours."]}}